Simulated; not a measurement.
{"formula": "GaAl4Sb5", "space_group": "Imm2", "property": "second-order optical susceptibility", "method": {"name": "r²SCAN perturbation theory to third order, for the electrons at low frequency with the ions held, on the structure from r²SCAN+rVV10", "program": "The DFT code, with our own scripts for the figures over directions", "known_error": "In our tests on CdTe, ZnGeP₂, GaAs and ZnO, whose gaps in r²SCAN are under 1.5 eV, the largest entries were 1.2, 1.2, 1.35 and 3.2 times those measured with infrared light (ZnO's by Zu et al., arXiv:2304.14532), and a smaller entry was far rougher."}, "notes": ["The response has local fields but no excitons, and keeps r²SCAN's own gap, which is about 1.4 eV on its k-mesh, though a mesh can miss the band edges.", "d is half of χ⁽²⁾, in Voigt's notation with x, y and z along a, b and c. Symmetry, and Kleinman's at low frequency, gives the entries that aren't listed, and all change sign in the inverted crystal.", "A powder's d is Kurtz and Perry's root mean square over orientations, which ignores phase matching. The largest d is a size, without its sign.", "A direction in square brackets is a lattice vector's.", "The values leave out spin–orbit coupling.", "The remaining notes are on the crystal's structure and ground state.", "The gap in r²SCAN+rVV10 is typically 20 to 30% too narrow, by our tests.", "With spin–orbit coupling a gap in r²SCAN+rVV10 is usually too narrow, so it needn't be nearer the real one than the gap without."], "values": {"powder_d_pm_per_V": 76.1, "largest_d_with_pump_and_harmonic_polarised_alike_pm_per_V": 107, "light_polarised_for_that_d": "along [201]", "d_pm_per_V": {"d31": 92.5, "d32": -87.5, "d33": 2.32}, "refractive_indices_for_light_polarised": {"along a": 3.315, "along b": 3.298, "along c": 3.303}, "miller_ratio_pm_per_V": 0.078}, "structure": {"cell": {"a": 4.35, "b": 21.729, "c": 6.142}, "sites": [["Ga", "2a", 0, 0, 0], ["Al", "4d", 0, 0.1996, 0.0005], ["Al", "4d", 0, 0.4004, 0.0001], ["Sb", "2b", 0, 0.5, 0.7476], ["Sb", "4d", 0, 0.0994, 0.7503], ["Sb", "4d", 0, 0.2999, 0.7506]], "relaxed_in": "r²SCAN+rVV10", "starting_structure": "a calculated one from the Materials Project"}, "ground_state": {"method": "r²SCAN+rVV10", "program": "dft", "energy_above_hull_meV_per_atom": 1, "magnetic_order": "none"}, "notes_on_the_results": {"notes": ["Miller's ratio is the powder's d over the cube of the mean linear susceptibility. The run bounds its own numerical error at 0.12 pm/V in an entry of d."]}, "run_times": {"this_property": ["r²SCAN DFPT Raman tensors and χ⁽²⁾ with their ground state (10 atoms, 48 k-points, 384-point k-mesh for the density and further k-points of its own for the field's response): 9.7 min on 16 vCPUs (AMD EPYC)."]}}